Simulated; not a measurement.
{"formula": "Ba3In2(PO4)4", "space_group": "P2_1/c", "property": "lattice thermal conductivity", "of": {"temperature_K": 300}, "method": {"name": "the phonons' Boltzmann equation with three-phonon, four-phonon and isotope scattering, and wave-like tunnelling between branches, on forces from r²SCAN", "program": "The DFT code, phono3py 4.13 and FourPhonon 1.3, with our own scripts for the force constants", "known_error": "In our test of r²SCAN near 300 K on 44 crystals that are bonded in three dimensions, it lay typically 13% above single crystals' measured values and 50% above polycrystals', and one in ten was off by a factor of 2."}, "notes": ["The crystal is taken as perfectly ordered, and any mixing of its elements on one kind of site, as in a solid solution, would usually lower the conductivity, and greatly if their masses differ widely.", "The conductivity is a mean over directions, for the perfect lattice as it is at 0 K, whether or not that survives to this temperature.", "The force constants were fitted to the forces in 70 randomly displaced supercells, with Born charges found by perturbation theory with r²SCAN.", "The strongest bonds set the cubic forces' share, which says little of a loosely held atom.", "The carriers' medians are weighted by the heat that each mode carries, and that of the free path needn't be the product of the other two. These medians follow whichever modes still carry the heat, so more scattering can raise them.", "Branches are counted from the lowest at each wavevector.", "The phonons' mesh has 75 wavevectors, and a listed mode's share of the heat is that of all its equivalent wavevectors together. The modes nearest Γ also stand for the longer waves that the mesh misses, so their shares, and those of the lowest frequencies, depend on the mesh.", "Tunnelling between branches is in the conductivity, and is left out of the shares of the heat and of the medians.", "An element's sites are numbered in the order in which the structure lists them.", "Wavevectors q are in the reciprocal axes of the conventional cell.", "The remaining notes are on the crystal's structure and ground state.", "The gap in r²SCAN is typically 20 to 30% too narrow, by our tests."], "values": {"conductivity_W_per_m_K": 1.4, "conductivity_by_axis_W_per_m_K": {"a": 1.2, "b": 1.4, "c": 1.6}, "principal_conductivities_W_per_m_K": [1.2, 1.4, 1.7], "isotopically_pure_conductivity_W_per_m_K": 1.5, "conductivity_in_100_nm_grains_W_per_m_K": 1.2, "conductivity_by_axis_within_one_100_nm_grain_W_per_m_K": {"a": 1.0, "b": 1.2, "c": 1.4}, "frequency_below_which_heat_is_carried_in_100_nm_grains_cm-1": {"50%": 43, "90%": 170}, "percent_of_heat_by_the_lowest_three_branches_in_100_nm_grains": 67, "lattice_thermal_diffusivity_mm2_per_s": 0.72, "isochoric_heat_capacity_MJ_per_m3_K": 2.02, "heat_carriers": {"median_free_path_nm": 22, "median_speed_km_per_s": 2.4, "median_lifetime_ps": 8.2, "percent_of_heat_capacity_that_carries_half_the_heat": 0.49}, "frequency_below_which_heat_is_carried_cm-1": {"50%": 39, "90%": 138}, "percent_of_heat_by_frequency_cm-1": {"0 to 25": 10, "25 to 50": 61, "50 to 75": 9, "75 to 100": 6, "100 to 125": 4, "125 to 150": 2, "150 to 175": 1, "175 to 200": 1, "200 to 225": 1, "225 to 250": 0, "over 250": 5}, "percent_of_heat_by_branch": {"1": 31, "2": 28, "3": 15, "4": 1, "5": 1, "6": 1, "7 to 150": 22}, "modes_that_carry_the_most_heat": [{"branch": 1, "at": "q = (1/5, 1/3, 0)", "equivalent_wavevectors": 4, "frequency_cm-1": 31, "speed_km_per_s": 3.0, "lifetime_ps": 10, "percent_of_heat": 5.0}, {"branch": 1, "at": "q = (1/5, 1/3, −1/5)", "equivalent_wavevectors": 4, "frequency_cm-1": 32, "speed_km_per_s": 2.9, "lifetime_ps": 11, "percent_of_heat": 4.9}, {"branch": 3, "at": "q = (0, 0, 1/5)", "equivalent_wavevectors": 2, "frequency_cm-1": 46, "speed_km_per_s": 4.9, "lifetime_ps": 9.4, "percent_of_heat": 4.7}, {"branch": 2, "at": "q = (1/5, 0, 0)", "equivalent_wavevectors": 2, "frequency_cm-1": 26, "speed_km_per_s": 2.9, "lifetime_ps": 22, "percent_of_heat": 4.0}, {"branch": 2, "at": "q = (0, 0, 1/5)", "equivalent_wavevectors": 2, "frequency_cm-1": 24, "speed_km_per_s": 2.9, "lifetime_ps": 23, "percent_of_heat": 4.0}, {"branch": 3, "at": "q = (1/5, 0, 0)", "equivalent_wavevectors": 2, "frequency_cm-1": 37, "speed_km_per_s": 4.7, "lifetime_ps": 8.2, "percent_of_heat": 4.0}, {"branch": 2, "at": "q = (1/5, 0, −1/5)", "equivalent_wavevectors": 2, "frequency_cm-1": 28, "speed_km_per_s": 3.0, "lifetime_ps": 20, "percent_of_heat": 4.0}, {"branch": 2, "at": "q = (0, 1/3, 0)", "equivalent_wavevectors": 2, "frequency_cm-1": 37, "speed_km_per_s": 2.7, "lifetime_ps": 13, "percent_of_heat": 3.7}], "heat_capacity_weighted_anharmonic_linewidth_percent_of_frequency": 2.8, "cubic_forces_at_classical_thermal_displacements_percent_of_harmonic": 13, "four_phonon_percent_of_heat_carrying_phonons_scattering": 14, "tunnelling_percent_of_conductivity": 26}, "structure": {"cell": {"a": 8.781, "b": 9.673, "c": 9.177, "beta": 114.71}, "sites": [["Ba", "2a", 0, 0, 0], ["Ba", "4e", 0.2705, 0.1823, 0.4373], ["In", "4e", 0.2593, 0.6292, 0.2601], ["P", "4e", 0.0432, 0.6308, 0.8623], ["P", "4e", 0.4157, 0.5855, 0.679], ["O", "4e", 0.0356, -0.0085, 0.7193], ["O", "4e", 0.0849, 0.7039, 0.733], ["O", "4e", 0.081, 0.221, 0.6046], ["O", "4e", 0.2019, 0.5918, 0.0118], ["O", "4e", 0.2942, 0.623, 0.5063], ["O", "4e", 0.341, 0.0366, 0.232], ["O", "4e", 0.4068, 0.0554, 0.8098], ["O", "4e", 0.4396, 0.7131, 0.7908]], "relaxed_in": "r²SCAN", "starting_structure": "a calculated one from the Materials Project"}, "ground_state": {"method": "r²SCAN", "program": "dft", "energy_above_hull_meV_per_atom": 0, "magnetic_order": "none"}, "notes_on_the_results": {"notes": ["The direction of the lowest principal value lies 3° from a.", "The conductivity would be 13% higher without four-phonon scattering, and unchanged in the relaxation-time approximation.", "Our own correction for the longest sound waves, which phono3py's mesh samples poorly, gives 16% of the conductivity.", "The grains' walls are taken to scatter every phonon. The conductivity in grains includes 0.38 W/(m K) of tunnelling, which was calculated again with the walls' scattering added to the modes' widths. The values by axis within one grain include tunnelling.", "Tunnelling isn't calculated again for the mean values without four-phonon scattering and with one isotope of each element, but is held at 0.38 W/(m K).", "By the fitted force constants, the lowest optical mode at Γ is 55 cm⁻¹, with 85% of its kinetic energy on Ba (85% on Ba2) and 11% on O; and the lowest mode of the waves that double the cell, at q = (1/2, 0, 0), is 33 cm⁻¹, with 62% of its kinetic energy on Ba (52% on Ba2 and 10% on Ba1), 18% on O and 11% on In. Under 40 cm⁻¹ the fit can be off by tens of cm⁻¹, and can hide a weak instability. A mode can be low because its atoms are heavy, so these shares needn't show which atom is held most loosely.", "A separate calculation of its harmonic spectrum, by frozen waves, found no imaginary mode at its own wavevectors."]}, "run_times": {"this_property": ["Drawing of randomly displaced supercells: 10 s on 4 vCPUs (AMD EPYC).", "r²SCAN single point, 74 runs: from 10 s (150 atoms, 1 k-point) to 71 s (250 atoms, 4 k-points) on 16 vCPUs (AMD EPYC), summing to 34 min.", "r²SCAN DFPT permittivity and Born charges with their ground state (50 atoms, 16 k-points, further k-points of its own for the field's response): 56 s on 16 vCPUs (AMD EPYC).", "phono3py and FourPhonon, phonon Boltzmann transport with three-phonon scattering and randomly sampled four-phonon processes, after a fit of force constants to given forces (50 atoms, 75 three-phonon q-points): 31 min on 16 vCPUs (AMD EPYC).", "Together these used 17 vCPU-hours."]}}